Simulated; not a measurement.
{"material": "amorphous SiO₂/largely crystalline HfO₂ with an oxide layer of Nb, at 10.9×10¹⁴ cations/cm²", "family": "thinner and thicker dipole layers between amorphous silica and largely crystalline hafnia", "design": {"dopant": "Nb", "codopant": null, "share": 50, "cations": 12}, "added_cations_1e14_per_cm2": {"Nb": 10.88}, "method": "Learned potentials made this structure. NEP89 quenched the two films, and PET-MAD relaxed them, and then, with every mass set to 25 u, melted the middle of the stack at 5000 K, held it at 3200 K for 4.5 ps, cooled it to 1400 K in 9 ps and then to 100 K, and relaxed it. r²SCAN at 500 eV (PAW, Γ point, dipole correction) then relaxed it for up to 12 steps, towards 0.12 eV/Å. Atoms tagged 0 stayed where the potentials put them, and those tagged 2 moved as one body. The undoped stacks' and crystalline oxides' values were calculated beforehand in the DFT code, with the same PAW files. A threshold shift is the vacuum step of a blank, which is the same stack with a layer of HfO₂, less this stack's. The blank's layer has as many cations as this one. What HSE06 adds to the blank is taken from a blank with eight. No cell was tested for whether bonds still join the silica to the hafnia.", "check_against_measurements": "At this dose the method failed its check. With La, Al and Y, mean shifts from the blank were 0.37 V off, where predicting no shift gives 0.29, though the three came out in the measured order. From the stack with no layer, which wasn't the check's zero, they were 0.20 V off. The measured values were interpolated or scaled from other doses, and the other elements and quantities are unchecked at this one. No measured shift was compared for Nb.", "limits": "There is no silicon channel, gate metal or fixed charge, and the layer was put at the interface by hand. The potentials have no explicit long-range electrostatics. PET-MAD's energies favour large dipoles more than r²SCAN's do, so it probably exaggerates differences between layers. The slab's free faces can set its gap. The melt's height is fixed by an assumed volume for each oxide, which the added thickness mostly repeats.", "note": "This is one small glass. Its step scatters from glass to glass by 0.6 to 1.2 V, depending on the layer, so only the mean of many is a prediction. A state's shares are as the DFT code divides it among the atoms, and another division would give other shares.", "zero_of_the_shifts": "The blank only adds HfO₂ to HfO₂, which should shift nothing, yet its vacuum step lies 0.41 ± 0.05 V from that of the stack with no layer, for an unknown cause. So the zero of these shifts is unsure by about that much, and those from the blank were mostly more negative than the measured ones.", "threshold_shift_of_all_cells_V": {"mean": -0.447, "standard_error": 0.063, "cells": 127, "mean_from_the_stack_with_no_layer": -0.03}, "r2SCAN": {"vacuum_step_hafnia_less_silica_eV": -2.033, "slab_gap_eV": 3.332, "highest_filled_state_shares": {"O": 0.95, "Si": 0.01, "Hf": 0.0, "Nb": 0.04}, "lowest_empty_state_shares": {"O": 0.32, "Si": 0.01, "Hf": 0.02, "Nb": 0.66}, "threshold_shift_V": 0.102, "largest_force_left_eV_per_angstrom": 0.088, "dopants": {"Nb": {"effective_coordination_number": 4.64, "oxygen_bond_angstrom": 1.914, "share_of_its_oxygens_on_Si": 0.18, "share_of_its_oxygens_on_Hf": 0.47}}, "Si_O_Si_bridges": 44, "oxygens_on_one_Si": 8, "O_O_bonds": 0}, "structure_from_the_learned_potentials": {"cell_angstrom": [10.5, 10.5, 31.0], "elements": "O O O Si O Si O Si O O O Si Si O Si O Si O O Si O O O Si Si O O O Si Si O Si O Si O Si O Si O Si O O Si O Si O O O O Si O O O O O O O O O O Si O Si O Si O O O O O Si O O O O O Hf O Hf Hf Hf Hf O O O O Hf O O Hf O O Hf O O Hf O O Hf O O O Hf O O O O Hf O Hf Hf O O O Hf O Hf O Hf O Hf O O Hf O O O O O O O O O O Hf Hf O Hf O Hf O O Hf O O O O O O O O Nb O Nb O Nb Nb Nb O O O Nb O O O O Nb O Nb O Nb O O Nb O O O Nb O O O Nb O O O O", "tags": "000101100101110000010110110111000110101010011011010010101100001101010001111121112211212122222212221121112121221222111212111222212112112122122112111111111111111111111111111111111111111111", "positions_angstrom": [[5.747, 2.725, 7.438], [1.735, 3.892, 5.47], [0.318, 4.396, 7.616], [6.142, 3.229, 8.894], [6.294, 5.914, 7.298], [5.085, 4.381, 12.385], [1.315, 6.426, 9.08], [0.259, 4.372, 5.989], [9.318, 0.576, 5.208], [7.68, 6.221, 12.749], [5.131, 6.697, 5.203], [9.72, 9.802, 10.623], [0.919, 4.86, 9.056], [3.575, 4.3, 11.779], [8.843, 1.992, 5.868], [10.344, 5.91, 5.586], [7.461, 5.685, 8.4], [9.013, 8.357, 5.848], [1.593, 8.544, 7.572], [6.511, 9.377, 10.79], [6.5, 4.325, 5.248], [5.678, 9.073, 9.432], [9.866, 0.74, 9.843], [5.953, 2.95, 5.849], [1.478, 8.041, 9.11], [6.808, 6.085, 16.334], [3.918, 0.04, 8.435], [10.309, 4.56, 10.202], [10.369, 4.181, 11.762], [4.211, 8.964, 8.775], [9.634, 3.344, 5.378], [9.035, 6.769, 6.05], [1.346, 0.962, 8.24], [3.526, 3.557, 10.309], [5.693, 2.852, 12.295], [6.416, 5.857, 5.669], [0.223, 8.708, 9.893], [2.049, 9.017, 6.089], [3.879, 1.974, 10.656], [10.226, 0.905, 8.271], [7.461, 6.476, 9.839], [4.352, 7.884, 7.541], [3.193, 3.701, 6.198], [2.962, 8.433, 9.711], [6.853, 6.549, 11.356], [0.735, 9.336, 5.232], [10.187, 9.822, 12.167], [1.581, 4.599, 14.817], [9.304, 1.963, 7.437], [5.437, 1.693, 11.154], [8.743, 6.346, 7.623], [9.842, 10.011, 7.544], [8.974, 3.45, 12.148], [4.4, 3.028, 5.285], [8.111, 9.498, 10.53], [3.531, 5.275, 6.679], [4.805, 4.021, 9.394], [5.768, 5.383, 11.325], [7.236, 1.981, 5.533], [2.794, 10.474, 6.197], [9.833, 9.723, 5.944], [7.792, 6.409, 5.095], [8.684, 2.762, 13.594], [6.431, 2.01, 9.901], [3.943, 6.858, 6.305], [2.19, 3.945, 9.514], [7.516, 4.09, 8.717], [0.082, 5.475, 12.706], [2.828, 7.73, 5.492], [3.059, 2.506, 7.32], [2.815, 0.906, 7.55], [5.822, 0.167, 11.557], [1.849, 0.456, 21.695], [2.518, 6.112, 18.358], [2.174, 5.586, 21.754], [9.052, 6.155, 14.961], [0.412, 5.639, 25.475], [5.42, 5.065, 13.823], [0.48, 6.913, 18.245], [0.43, 1.942, 21.721], [2.163, 8.304, 24.37], [7.411, 5.64, 25.475], [6.144, 2.406, 17.346], [9.135, 9.785, 14.739], [7.412, 6.892, 23.891], [4.138, 10.346, 20.898], [9.161, 8.303, 24.373], [5.661, 2.542, 22.192], [7.41, 4.168, 24.087], [5.658, 3.052, 24.377], [0.41, 9.419, 24.087], [9.16, 4.492, 25.902], [7.413, 0.388, 25.481], [7.409, 1.642, 23.899], [3.198, 2.511, 14.571], [0.411, 0.387, 25.481], [5.666, 9.741, 25.902], [2.161, 4.49, 25.905], [2.344, 4.513, 19.868], [2.159, 2.893, 22.307], [7.414, 9.421, 24.084], [5.673, 7.811, 18.39], [0.359, 6.672, 21.71], [1.157, 9.664, 15.837], [5.656, 1.684, 25.854], [2.199, 8.114, 22.144], [2.16, 6.932, 25.843], [3.929, 6.67, 21.726], [5.661, 6.935, 25.845], [3.91, 5.64, 25.473], [2.205, 9.393, 20.444], [3.908, 4.167, 24.085], [9.159, 9.739, 25.905], [9.163, 1.682, 25.854], [5.661, 3.937, 20.471], [2.208, 3.698, 17.989], [5.682, 9.108, 20.259], [2.159, 1.68, 25.856], [2.658, 5.059, 16.534], [5.659, 4.494, 25.899], [3.685, 1.6, 21.776], [9.18, 5.581, 21.781], [0.571, 5.757, 19.854], [2.159, 3.05, 24.38], [0.411, 6.892, 23.89], [3.912, 6.892, 23.89], [2.164, 9.738, 25.9], [1.824, 8.507, 18.32], [9.164, 6.933, 25.847], [0.75, 2.988, 20.007], [5.586, 7.988, 22.136], [0.411, 1.64, 23.898], [5.902, 5.335, 21.919], [9.103, 8.091, 22.285], [9.159, 3.052, 24.379], [7.528, 6.577, 21.866], [3.908, 1.641, 23.898], [5.664, 8.304, 24.371], [9.134, 2.789, 22.281], [3.913, 0.387, 25.481], [3.916, 9.42, 24.087], [3.872, 2.915, 20.268], [7.583, 1.573, 21.764], [0.411, 4.167, 24.088], [1.0, 6.549, 16.308], [3.727, 9.42, 17.099], [3.79, 8.017, 20.051], [7.045, 2.423, 20.049], [6.286, 8.026, 11.645], [8.642, 9.951, 18.919], [8.043, 1.322, 13.406], [0.259, 9.67, 14.035], [1.122, 3.186, 12.197], [7.293, 1.176, 18.149], [5.691, 1.307, 14.862], [7.192, 6.607, 18.119], [7.202, 0.062, 14.688], [3.736, 7.745, 17.826], [6.508, 9.051, 14.247], [7.49, 7.798, 20.19], [4.197, 5.381, 20.127], [4.63, 2.318, 16.022], [6.892, 5.186, 19.23], [0.967, 1.666, 16.715], [0.809, 7.835, 13.847], [8.971, 7.106, 18.0], [8.947, 9.323, 20.535], [10.236, 4.457, 17.504], [0.315, 6.158, 14.49], [7.691, 3.789, 14.456], [7.196, 5.557, 14.488], [6.034, 0.05, 18.946], [3.502, 1.334, 17.059], [2.036, 0.044, 17.245], [1.595, 0.344, 19.05], [7.161, 10.146, 21.319], [7.496, 0.206, 16.576], [1.436, 2.619, 13.976], [4.398, 4.153, 16.273], [9.517, 0.471, 21.333], [3.846, 6.753, 16.316], [0.229, 2.844, 18.053], [10.051, 2.804, 14.471], [0.203, 8.335, 20.292], [1.274, 0.788, 13.734], [9.06, 1.996, 18.314]]}, "structure_after_r2SCAN": {"cell_angstrom": [10.5, 10.5, 31.0], "elements": "O O O Si O Si O Si O O O Si Si O Si O Si O O Si O O O Si Si O O O Si Si O Si O Si O Si O Si O Si O O Si O Si O O O O Si O O O O O O O O O O Si O Si O Si O O O O O Si O O O O O Hf O Hf Hf Hf Hf O O O O Hf O O Hf O O Hf O O Hf O O Hf O O O Hf O O O O Hf O Hf Hf O O O Hf O Hf O Hf O Hf O O Hf O O O O O O O O O O Hf Hf O Hf O Hf O O Hf O O O O O O O O Nb O Nb O Nb Nb Nb O O O Nb O O O O Nb O Nb O Nb O O Nb O O O Nb O O O Nb O O O O", "tags": "000101100101110000010110110111000110101010011011010010101100001101010001111121112211212122222212221121112121221222111212111222212112112122122112111111111111111111111111111111111111111111", "positions_angstrom": [[5.747, 2.725, 7.438], [1.735, 3.892, 5.47], [0.318, 4.396, 7.616], [6.154, 3.216, 8.892], [6.294, 5.914, 7.298], [5.038, 4.382, 12.352], [1.256, 6.396, 9.118], [0.259, 4.372, 5.989], [9.318, 0.576, 5.208], [7.654, 6.126, 12.728], [5.131, 6.697, 5.203], [9.684, 9.786, 10.55], [0.904, 4.816, 9.069], [3.527, 4.263, 11.761], [8.843, 1.992, 5.868], [10.344, 5.91, 5.586], [7.461, 5.685, 8.4], [9.013, 8.357, 5.848], [1.593, 8.544, 7.572], [6.502, 9.365, 10.755], [6.5, 4.325, 5.248], [5.64, 9.03, 9.436], [9.863, 0.747, 9.836], [5.953, 2.95, 5.849], [1.454, 8.011, 9.099], [6.762, 5.986, 16.308], [3.918, 0.04, 8.435], [10.315, 4.382, 10.192], [10.313, 3.964, 11.747], [4.178, 8.956, 8.77], [9.634, 3.344, 5.378], [9.035, 6.769, 6.05], [1.346, 0.962, 8.24], [3.526, 3.529, 10.288], [5.679, 2.863, 12.254], [6.416, 5.857, 5.669], [0.188, 8.689, 9.846], [2.049, 9.017, 6.089], [3.882, 1.948, 10.626], [10.226, 0.905, 8.271], [7.453, 6.451, 9.849], [4.352, 7.884, 7.541], [3.193, 3.701, 6.198], [2.934, 8.41, 9.704], [6.832, 6.536, 11.359], [0.735, 9.336, 5.232], [10.129, 9.782, 12.093], [1.478, 4.429, 14.778], [9.304, 1.963, 7.437], [5.437, 1.676, 11.133], [8.743, 6.346, 7.623], [9.842, 10.011, 7.544], [8.889, 3.269, 12.1], [4.4, 3.028, 5.285], [8.082, 9.501, 10.427], [3.531, 5.275, 6.679], [4.825, 4.003, 9.41], [5.665, 5.45, 11.322], [7.236, 1.981, 5.533], [2.794, 10.474, 6.197], [9.833, 9.723, 5.944], [7.792, 6.409, 5.095], [8.541, 2.589, 13.542], [6.439, 1.983, 9.885], [3.943, 6.858, 6.305], [2.209, 3.934, 9.481], [7.516, 4.09, 8.717], [0.012, 5.297, 12.648], [2.828, 7.73, 5.492], [3.059, 2.506, 7.32], [2.815, 0.906, 7.55], [5.81, 0.146, 11.536], [1.714, 0.437, 21.469], [2.454, 5.995, 18.226], [2.062, 5.567, 21.628], [9.036, 5.978, 14.93], [0.282, 5.604, 25.312], [5.368, 5.029, 13.805], [0.389, 6.766, 18.036], [0.293, 1.918, 21.549], [2.034, 8.268, 24.208], [7.281, 5.605, 25.312], [6.142, 2.307, 17.144], [8.983, 9.495, 14.551], [7.283, 6.857, 23.729], [4.005, 10.308, 20.709], [9.032, 8.268, 24.21], [5.545, 2.502, 22.035], [7.28, 4.133, 23.925], [5.529, 3.017, 24.214], [0.281, 9.383, 23.925], [9.03, 4.457, 25.74], [7.283, 0.352, 25.318], [7.28, 1.606, 23.737], [3.136, 2.368, 14.508], [0.282, 0.352, 25.319], [5.536, 9.705, 25.74], [2.032, 4.455, 25.742], [2.234, 4.445, 19.779], [2.029, 2.869, 22.125], [7.284, 9.386, 23.921], [5.559, 7.764, 18.246], [0.235, 6.646, 21.558], [0.855, 9.556, 15.843], [5.527, 1.649, 25.691], [2.087, 8.094, 21.991], [2.03, 6.897, 25.68], [3.825, 6.628, 21.579], [5.532, 6.9, 25.682], [3.78, 5.604, 25.31], [2.076, 9.32, 20.28], [3.778, 4.131, 23.922], [9.03, 9.704, 25.743], [9.033, 1.647, 25.691], [5.558, 3.88, 20.354], [2.172, 3.58, 17.905], [5.558, 9.094, 20.082], [2.029, 1.645, 25.693], [2.641, 4.914, 16.42], [5.529, 4.459, 25.736], [3.549, 1.545, 21.61], [9.057, 5.564, 21.634], [0.483, 5.726, 19.729], [2.03, 3.014, 24.217], [0.281, 6.856, 23.727], [3.782, 6.857, 23.727], [2.034, 9.702, 25.738], [1.726, 8.383, 18.234], [9.034, 6.898, 25.684], [0.626, 2.927, 19.823], [5.475, 7.949, 21.976], [0.281, 1.604, 23.735], [5.782, 5.283, 21.81], [8.955, 8.06, 22.131], [9.03, 3.017, 24.216], [7.393, 6.541, 21.696], [3.779, 1.606, 23.735], [5.534, 8.268, 24.208], [9.006, 2.766, 22.121], [3.784, 0.352, 25.318], [3.786, 9.384, 23.924], [3.777, 2.848, 20.123], [7.47, 1.519, 21.618], [0.282, 4.132, 23.925], [1.041, 6.502, 16.147], [3.533, 9.28, 16.853], [3.682, 7.955, 19.9], [6.961, 2.364, 19.894], [6.347, 8.04, 11.661], [8.595, 9.969, 18.788], [7.874, 1.157, 13.367], [0.149, 9.485, 13.923], [1.017, 2.964, 12.265], [7.268, 1.13, 18.0], [5.541, 1.006, 14.793], [7.114, 6.584, 18.054], [7.078, -0.199, 14.629], [3.622, 7.636, 17.675], [6.391, 8.731, 14.372], [7.383, 7.787, 20.019], [4.09, 5.31, 20.018], [4.549, 2.145, 15.905], [6.829, 5.184, 19.207], [0.976, 1.704, 16.411], [0.758, 7.698, 13.72], [8.892, 7.071, 17.902], [8.839, 9.293, 20.397], [10.288, 4.497, 17.376], [0.277, 6.003, 14.396], [7.592, 3.672, 14.39], [7.15, 5.459, 14.458], [5.966, -0.0, 18.77], [3.452, 1.21, 17.008], [1.915, -0.055, 17.073], [1.411, 0.279, 18.824], [7.03, 10.105, 21.17], [7.493, 0.102, 16.457], [1.314, 2.377, 14.062], [4.358, 3.998, 16.206], [9.378, 0.442, 21.222], [3.821, 6.613, 16.202], [0.219, 2.819, 17.836], [9.898, 2.576, 14.431], [0.088, 8.338, 20.208], [1.275, 0.556, 13.746], [9.038, 2.002, 18.079]]}, "run_times": ["melt and quench of 2 cells with the learned potential PET-MAD, 64 runs (186 atoms): 3,165 to 6,610 s each on 4 vCPUs (AMD EPYC, Intel Xeon).", "r²SCAN relaxation, 128 runs (186 atoms): 113 to 1,153 s each on 16 vCPUs (AMD EPYC, Intel Xeon).", "HSE06 single point, 4 runs (186 atoms): 591 to 1,228 s each on 16 vCPUs (AMD EPYC, Intel Xeon)."]}